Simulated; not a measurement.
{"formula": "Sr2NiNpS5", "space_group": "Cmc2_1", "property": "relaxed structure and formation energy", "method": {"name": "r²SCAN", "program": "dft", "known_error": "On compounds of Pa to Cm in our tests, with or without rVV10, it missed over 50 measured formation enthalpies by 0.07 to 0.08 eV per atom and 147 volumes by 2.2% on average."}, "notes": ["A learned potential took the relaxation's first steps, and DFT finished it. No distortion of lower symmetry was looked for, except any that an order of spins or orbitals brings, so the crystal may be unstable against one.", "The values with spin–orbit coupling rest on a further run, with no atom moved and the spins started along c. All the others leave it out. With Pa to Cm we haven't tested the coupling's effect on the formation energy against measurement, and it can differ much between functionals and between programs.", "The hull is built from a list of measured and predicted phases of these elements, in the same method. Most of those were relaxed by a learned potential and then loosely by DFT, which in a few left the potential's cell as it was.", "In our tests the cohesive energies of 22 transition metals missed by 0.4 eV per atom on average, and a compound carries its elements' errors in proportion.", "In our tests the cohesive energies of Th to Cm missed by up to 1 eV per atom.", "A label such as Sr1 counts that element's sites, in the structure's order.", "Our list of phases has no other structure of this formula, so none was compared.", "A partly filled 5f shell has several states in r²SCAN, and a calculation can end in one that is up to 0.1 eV per atom above the lowest, with another gap and another ranking of the magnetic orders.", "The moments on neptunium are the spins alone, without the orbital moment, which opposes the spin and is usually as large or larger. The real moments on neptunium, and their order, may be quite different, or they may vanish.", "Neptunium has no stable isotope, so this crystal is radioactive.", "r²SCAN can choose the wrong magnetic order, or give one to a crystal that really has none."], "caution": "Some of these results are doubtful; see the notes after them.", "structure": {"cell": {"a": 4.072, "b": 17.055, "c": 12.298}, "sites": [["Sr", "4a", 0, 0.1171, 0], ["Sr", "4a", 0, 0.1118, 0.3537], ["Ni", "4a", 0, 0.4438, 0.0999], ["Np", "4a", 0, 0.197, 0.6889], ["S", "4a", 0, 0.0397, 0.6771], ["S", "4a", 0, 0.2984, 0.3366], ["S", "4a", 0, 0.314, 0.0398], ["S", "4a", 0, 0.3509, 0.6772], ["S", "4a", 0, 0.5002, 0.9351]], "relaxed_in": "r²SCAN", "before_relaxation": {"source": "a calculated one from the Alexandria database", "space_group": "Cmc2_1", "cell": {"a": 3.962, "b": 17.236, "c": 12.32}, "sites": [["Sr", "4a", 0, 0.1139, 0], ["Sr", "4a", 0, 0.117, 0.3549], ["Ni", "4a", 0, 0.4328, 0.0837], ["Np", "4a", 0, 0.1958, 0.6825], ["S", "4a", 0, 0.045, 0.6625], ["S", "4a", 0, 0.3023, 0.3294], ["S", "4a", 0, 0.3047, 0.0369], ["S", "4a", 0, 0.348, 0.6776], ["S", "4a", 0, 0.4989, 0.9275]]}}, "values": {"formation_energy_eV_per_atom": -1.806, "energy_above_hull_meV_per_atom": 34, "cohesive_energy_eV_per_atom": 4.85, "band_gap_eV": 0.54, "gap_is_direct": true, "least_direct_gap_eV": 0.54, "density_g_per_cm3": 4.91, "volume_Å3_per_atom": 23.73, "magnetic_order": "antiferromagnetic", "kind_of_order_is_decided_in_this_method": true, "net_moment_μB_per_formula_unit": 0.0, "formation_energy_with_spin_orbit_eV_per_atom": -1.802, "band_gap_with_spin_orbit_eV": 0.55, "dimensions_of_bonding": 3, "is_polar": true, "nearest_neighbours_Å": {"Ni–S": 2.24, "Np–S": 2.63, "Sr–S": 2.96}, "neighbours": {"Sr1 and Sr2": "8 S at 2.96 to 3.45 Å", "Ni": "4 S (1 at 2.24, 2 at 2.26 and 1 at 2.33 Å) [NiS₄, with angles of 97, 105, 109 and 128°]", "Np": "6 S at 2.63 to 2.75 Å [NpS₆ octahedron, angles 84 to 96°]", "S1": "2 Ni at 2.26 Å (128° apart), 1 Np at 2.69 Å and 2 Sr at 3.38 and 3.45 Å", "S2": "2 Np at 2.73 Å (96° apart) and 3 Sr (1 at 3.19 and 2 at 3.20 Å)", "S3": "1 Ni at 2.33 Å, 2 Np at 2.75 Å and 3 Sr (2 at 3.31 and 1 at 3.39 Å)", "S4": "1 Np at 2.63 Å and 4 Sr (2 at 3.03 and 2 at 3.04 Å)", "S5": "1 Ni at 2.24 Å and 4 Sr (2 at 2.96 and 2 at 2.97 Å)"}, "shortest_distances_of_other_pairs_Å": {"Ni–Np": 3.33, "Sr–Ni": 3.77}, "lowest_mixture_of_other_formulas": [{"formula": "SrNp2S5", "space_group": "P2_1/c", "share_of_atoms": 0.444, "formation_energy_eV_per_atom": -2.049, "structure_is_by_analogy": true}, {"formula": "SrS", "space_group": "Fm-3m", "share_of_atoms": 0.333, "formation_energy_eV_per_atom": -2.464, "structure_is_from": "the Materials Project"}, {"formula": "NiS", "space_group": "P6_3/mmc", "share_of_atoms": 0.222, "formation_energy_eV_per_atom": -0.486}], "energy_above_that_mixture_meV_per_atom": 34}, "notes_on_the_results": {"notes": ["Through its 8 S, Sr1 shares faces with 3 Sr, edges with 3 Sr, 2 Ni and 3 Np, and corners with 4 Sr, 1 Ni and 3 Np. Through its 8 S, Sr2 shares faces with 3 Sr, edges with 3 Sr, 2 Ni and 3 Np, and corners with 4 Sr, 2 Ni and 3 Np. Through its 4 S, Ni shares edges with 4 Sr and 2 Np, and corners with 3 Sr and 2 Ni (Ni–S–Ni 128°). Through its 6 S, Np shares edges with 6 Sr, 2 Ni and 2 Np, and corners with 6 Sr.", "The formation energy is relative to fcc Sr (ferromagnetic in r²SCAN, unlike the real metal; the moments lower that metal by about 8 meV per Sr atom), ferromagnetic fcc Ni, α-Np and orthorhombic S₈.", "Its gap is called direct or indirect in the zone of the magnetic cell, which is twice as large as the crystal's primitive cell and folds its bands. r²SCAN puts the filled 5f levels of neptunium too high and the empty ones too low, so the real gap may be much wider than r²SCAN's.", "Spin–orbit coupling changes the gap by at most a third, and on average narrows the direct gaps by under a third of the least one, so the bands are taken not to be inverted by it. Its band edges weren't searched for again with spin–orbit coupling, so its gap with that may be too wide."]}, "run_times": {"relaxation_and_ground_state": ["The learned potential PET-OMat, first guess at the structure, which DFT may not use (18 atoms): 12 s on 4 vCPUs (AMD EPYC).", "r²SCAN single point, 2 runs (18 atoms): 2.1 min (120 k-points, light settings) and 4.3 min (24 k-points, spin-polarised) on 4 vCPUs (Intel Xeon).", "r²SCAN single point, 18 runs (spin-polarised): from 2.3 min (18 atoms, 144 k-points, light settings) to 14 min (36 atoms, 72 k-points, light settings) on 16 vCPUs (Intel Xeon), summing to 2.2 h.", "r²SCAN relaxation, 2 runs (spin-polarised): 11 min (36 atoms, 24 k-points, 6 steps) and 14 min (18 atoms, 120 k-points, 8 steps) on 16 vCPUs (Intel Xeon).", "r²SCAN single point with band energies, 3 runs (36 atoms, spin-polarised): from 5.0 min (12 k-points, bands at 12 k-points) to 15 min (48 k-points, bands at 86 k-points) on 16 vCPUs (Intel Xeon), summing to 27 min.", "r²SCAN+SOC single point with band energies (36 atoms, 12 k-points, bands at 12 k-points): 20 min on 16 vCPUs (Intel Xeon).", "Together these used 55 vCPU-hours."]}}